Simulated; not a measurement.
{"what": "Modifying a surface, as before an etch: added Br, on bare Ir(111)", "coverage": "12 Br atoms in the cell, which is 15.7 per nm², or 1 for each (1×1) cell of the unreconstructed face", "series": "The coverage changes, through 1, 3, 4, 6, 9 and 12 in the cell.", "method": "Plane-wave PAW DFT in our DFT code, with a smooth cutoff centred on 570 eV, a shifted 4×4 mesh, a dipole correction, and Gaussian smearing of 0.2 eV, extrapolated to zero. Slabs and gases were relaxed in r²SCAN+rVV10. RPBE and rev-vdW-DF2 are single points on the r²SCAN+rVV10 structures and lattice, and of those only rev-vdW-DF2 has dispersion. The cell keeps the untreated lattice, so a modified layer can be strained. Energies have no zero-point, thermal or spin–orbit terms, and none is a barrier. Each slab's energy had a search for lower electronic states, spin-polarised ones included. Each gas is the lowest of a few shapes, in each functional's own lowest spin, which needn't be the measured ground state.", "starting_surface": "Ir₆₀, over 76.4 Å². The slab was cut from the bulk crystal, with 5 atomic layers. The lowest 2 are held at the bulk's places.", "search": "Basin hopping with short anneals, on the learned potentials PET-MAD-XS and PET-MAD-S (1.6), which have no spin, tried 19,161 structures, with the added atoms on the surface, in its bonds and beneath it. From the lowest, 400 more were tried on another learned potential. The lowest structures on like materials, at a lower coverage (repeated at other sites) and with other added elements were also tried here, first on a learned potential. The surface's own atoms could move, but none was added or lost. A structure didn't count if a molecule had come off, if two like added atoms had bonded, if one lay among the held atoms, or if it stood over 6 Å above the starting top. DFT calculated 20 of them and relaxed 9, with PET-MAD-S choosing the optimiser's steps. DFT ranked them without spin, apart from the few that had a search for lower states, and then tried 17 of the others again with spin. The lowest in this cell needn't be the real surface's form, nor one that it can reach.", "known_errors": "This kind's check against measurements passed for structures, and missed for energies and levels. In r²SCAN+rVV10, 25 bond lengths of adatoms on metals, Si and Ge were off by a mean 1.3% (0.03 Å), and the commonest site was right in all 30 layers, though for I on Ni(100) the lowest structure was a rebuilt one, and not the measured overlayer. It overbound H, O, Cl and I on metals by a mean 12% of the bond to the free atom (0.41 eV in 14 cases, against a mark of 8%), and by 28% in the four with a halogen. On those 14, rev-vdW-DF2 erred by 12% and RPBE by 5%. They take the lowest calculated coverage, which can be below the measured one. In r²SCAN+rVV10, eight changes of a work function, ionisation energy or electron affinity were off by a mean 38% (0.51 eV, against a mark of 25%), and 11 of 12 measured signs were right. The largest error was 87% (2.6 eV), for O on diamond, where the search found a rebuilt layer that the real surface needn't have. Against nine measured enthalpies of reactions among main-group gases, the bare electronic energies were off by a mean 2% (0.16 eV) in r²SCAN+rVV10, 8% in RPBE, 5% in rev-vdW-DF2 and 2% in HSE06. Against four of tungsten's fluorides, which also lack spin–orbit coupling, r²SCAN+rVV10 overbound by a mean 7% (0.9 eV). Removal energies haven't been checked against measurements, and aren't etch rates. They can jump by several eV between coverages, with how well the hole heals. Of about 1,600 whose remaining atoms another calculation also reached, a fifth were over 10% lower with the rest in its lowest known form. RPBE's removal energies can be far below the others'. In one test each on Si, TiN and HfO₂, relaxing the slabs in RPBE at its own volume raised them by 1, 5 and 19% (up to 0.65 eV), which closed under a fifth of that difference. A second search, twice as hard and from another seed, ended over 0.05 eV a cell above or below the first in 3 of 78 plain overlayers, and in 33 of 76 rebuilt layers. Those 33 differed by a median 3% of the mean reaction energy (0.04 eV), and four by over 10%. On the same structures and one k-point, VASP differed from our DFT code by a mean 0.7% in both 173 reaction energies (0.01 eV) and 100 removal energies (0.03 eV). Lower structures can still have been missed. A rebuilt layer's shift of levels depends on the structure that its search ended in, which all the methods share. In 76 such layers a second search moved it by a mean 22% (0.24 eV) in r²SCAN+rVV10, and by up to 2 eV, with a change of sign. It moved 78 plain overlayers' shifts by a mean 4%, and seven of those by 0.05 to 0.5 eV.", "lowest_structure_in_r²SCAN+rVV10": "Back bonds broken in the cell: 17. Added atoms that lie beneath a neighbour: 5. Atoms other than H, N, O, S and halogens that lie over 1.2 Å from the starting places that they best match: 2 Ir (up to 5.8 Å; 2 lifted by over 1.5 Å, and at most 3.8).", "reaction_energies_eV (negative is downhill)": [{"reaction": "1/2 Br₂(g) → Br(surface)", "mean_from_the_starting_surface": {"r²SCAN+rVV10": -1.09, "RPBE": -0.44, "rev-vdW-DF2": -0.92}, "methods_on_its_sign": "they agree", "mean_from_9_to_12_in_the_cell": {"r²SCAN+rVV10": -0.48, "RPBE": 0.02, "rev-vdW-DF2": -0.38}}, {"reaction": "Br(g) → Br(surface)", "mean_from_the_starting_surface": {"r²SCAN+rVV10": -2.26, "RPBE": -1.55, "rev-vdW-DF2": -2.16}, "methods_on_its_sign": "they agree"}, {"reaction": "HBr(g) → Br(surface) + 1/2 H₂(g)", "mean_from_the_starting_surface": {"r²SCAN+rVV10": -0.57, "RPBE": 0.04, "rev-vdW-DF2": -0.47}, "methods_on_its_sign": "they disagree, though the two with dispersion agree"}], "taking_off_an_atom": {"about": "The energy to take one atom of the surface into the gas, alone or with ligands from within 5 Å. PET-MAD-S ranked up to 12 unlike atoms that have enough within that reach, mostly with only their own and the nearest others, and DFT relaxed what the easiest of those left behind. That had no further search, so each value is an upper bound on its reaction's energy in this cell. A lone atom was taken from a modified site. Bonds and moves are net changes, since a like atom can drop into the hole. Only these products were tried.", "from_this_surface": [{"leaves_as": "IrBr₂(g)", "its_unpaired_electrons_in_r²SCAN+rVV10": 3, "energy_eV": {"r²SCAN+rVV10": 3.69, "RPBE": 1.87, "rev-vdW-DF2": 3.65}, "methods_on_the_sign": "they agree", "bonds_cut": {"Ir–Br": 4}, "its_ligands": "It had 2 of its 2 ligands already.", "atoms_tried": 8, "largest_move_of_the_rest_Å": 0.91}, {"leaves_as": "IrBr₃(g)", "its_unpaired_electrons_in_r²SCAN+rVV10": 2, "energy_eV": {"r²SCAN+rVV10": 3.84, "RPBE": 1.12, "rev-vdW-DF2": 3.51}, "methods_on_the_sign": "they agree", "bonds_cut": {"Ir–Br": 4}, "its_ligands": "It had 3 of its 3 ligands already.", "atoms_tried": 8, "largest_move_of_the_rest_Å": 1.5}], "from_the_starting_surface": [{"leaves_as": "Ir(g)", "its_unpaired_electrons_in_r²SCAN+rVV10": 3, "energy_eV": {"r²SCAN+rVV10": 9.39, "RPBE": 8.04, "rev-vdW-DF2": 9.35}, "methods_on_the_sign": "they agree", "bonds_cut": {"Ir–Ir": 9}, "atoms_tried": 1, "largest_move_of_the_rest_Å": 0.05}]}, "the_modified_layer": {"about": "All in r²SCAN+rVV10, as means over each group. For the surface's own atoms, two numbers are the values before and after the modification. Bonds are judged by distance. A back bond joins two of the starting surface's atoms, other than H and terminal groups, and counts as broken once it's 25% longer or another atom has gone into it. ICOHP (more negative for a stronger covalent bond, and not a bond energy) and the bond order ICOBI come from our DFT code's own, still provisional projection, and compare only between bonds of the same elements. Bader's charges are left out where their basins are in doubt. Löwdin's depend on the projection, and show only trends.", "added_atoms": [{"atoms": "4 Br, bonded to 1 Ir", "height_over_those_Å": 1.39, "Bader_charge_e": -0.26, "Löwdin_charge_e": -0.22, "Br–Ir": {"length_Å": 2.438, "ICOHP_eV": -3.12, "ICOBI": 0.6}}, {"atoms": "4 Br, bonded to 2 Ir, with at least one of those over 0.6 Å above it", "height_over_those_Å": 0.45, "Bader_charge_e": -0.2, "Löwdin_charge_e": -0.08, "Br–Ir": {"length_Å": 2.473, "range_Å": [2.44, 2.49], "ICOHP_eV": -2.64, "ICOBI": 0.42}}, {"atoms": "2 Br, bonded to 2 Ir", "height_over_those_Å": 1.76, "Bader_charge_e": -0.19, "Löwdin_charge_e": -0.08, "Br–Ir": {"length_Å": 2.499, "ICOHP_eV": -2.5, "ICOBI": 0.43}}, {"atoms": "1 Br, bonded to 3 Ir", "height_over_those_Å": 2.11, "Bader_charge_e": -0.16, "Löwdin_charge_e": -0.06, "Br–Ir": {"length_Å": 2.622, "range_Å": [2.55, 2.67], "ICOHP_eV": -1.65, "ICOBI": 0.27}}, {"atoms": "1 Br, bonded to 3 Ir, with at least one of those over 0.6 Å above it", "height_over_those_Å": -0.04, "Bader_charge_e": -0.15, "Löwdin_charge_e": 0.04, "Br–Ir": {"length_Å": 2.493, "ICOHP_eV": -2.3, "ICOBI": 0.34}}], "lowest_and_highest_added_atom_over_the_starting_top_Å": [1.98, 5.25], "mean_distance_to_the_nearest_like_added_atom_Å": {"Br": 3.37}, "the_surface's_atoms": [{"atoms": "10 Ir, bonded to 1 Br of the added atoms", "rise_Å": -0.03, "Bader_charge_e": [-0.07, 0.08], "change_of_Löwdin_charge_e": 0.08, "back_bonds_an_atom": {"before": 9.0, "kept": 8.0, "broken": 1.0}, "kept_back_bonds": {"to": "Ir", "length_Å": [2.697, 2.687], "ICOHP_eV": [-1.53, -1.55], "ICOBI": [0.276, 0.278]}}, {"atoms": "2 lifted Ir, bonded to 6 Br of the added atoms", "rise_Å": 3.79, "Bader_charge_e": [-0.07, 0.7], "change_of_Löwdin_charge_e": 0.45, "back_bonds_an_atom": {"before": 9.0, "kept": 0.0, "broken": 9.0}}], "broken_back_bonds_in_the_cell": 17}, "levels_eV": {"work_function_before_and_after": {"r²SCAN+rVV10": [5.65, 6.66], "RPBE": [5.36, 6.25], "rev-vdW-DF2": [5.77, 6.48]}, "its_change": {"r²SCAN+rVV10": 1.01, "RPBE": 0.89, "rev-vdW-DF2": 0.71}}, "other_structures": {"others_that_r²SCAN+rVV10_relaxed_to_within_0.01_to_0.2_eV_a_cell": 4}, "structure": {"about": "Relaxed in r²SCAN+rVV10, in Cartesian Å, and without its 36 deepest atoms.", "cell": [[9.391, 0.0, 0.0], [-4.695, 8.133, 0.0], [0.0, 0.0, 28.0]], "added": ["Br -1.52 5.45 16.04", "Br 7.51 1.94 16.01", "Br 4.71 4.03 16.00", "Br 3.79 0.76 15.95", "Br -4.19 7.66 15.93", "Br 5.86 5.67 13.29", "Br -0.62 3.55 13.25", "Br -0.20 6.99 13.20", "Br 5.47 2.23 13.13", "Br 1.88 1.01 12.98", "Br 3.21 8.05 12.85", "Br 2.56 4.35 12.78"], "others": ["Ir 6.70 3.76 14.61", "Ir -2.19 7.36 14.57", "Ir -3.13 5.45 10.83", "Ir -0.83 4.04 10.81", "Ir -0.76 6.77 10.80", "Ir 6.19 2.68 10.79", "Ir 3.93 6.79 10.75", "Ir 8.59 1.35 10.74", "Ir 1.58 0.02 10.74", "Ir 1.57 5.40 10.73", "Ir 1.59 8.11 10.73", "Ir 3.91 4.08 10.71", "Ir -1.56 5.42 8.66", "Ir -1.56 2.72 8.66", "Ir 0.82 1.40 8.65", "Ir 3.13 0.02 8.65", "Ir 5.48 4.04 8.64", "Ir 5.43 1.34 8.64", "Ir 0.77 6.79 8.64", "Ir 0.79 4.04 8.64", "Ir -3.91 6.78 8.63", "Ir 3.13 2.70 8.62", "Ir 3.13 5.41 8.61", "Ir 7.83 0.01 8.58"]}, "run_times": ["r²SCAN+rVV10 relaxation of the starting surface in our DFT code, with other functionals' single points (60 atoms): 1,848 s on 16 vCPUs (AMD EPYC).", "r²SCAN+rVV10 relaxations of a gas in our DFT code, with other functionals' single points, 7 runs (1 to 4 atoms): 29 to 4,748 s each on 8 vCPUs (AMD EPYC, Intel Xeon).", "relaxations with the treatment undone, on the learned potential PET-MAD-S (1.6): 28 s on 32 vCPUs (Intel Xeon).", "r²SCAN+rVV10 relaxations of the surfaces that products leave behind, in our DFT code, with other functionals' single points, 2 runs (59 to 69 atoms): 1,747 to 5,337 s each on 32 vCPUs (Intel Xeon).", "basin hopping on the learned potentials PET-MAD-XS and PET-MAD-S (1.6), 2 runs (72 atoms): 1,596 to 1,665 s each on 16 vCPUs (Intel Xeon).", "random changes to structures, with no calculation, 2 runs: 7 to 8 s each on 4 vCPUs (AMD EPYC).", "relaxations with a learned potential, and not DFT, 5 runs (72 atoms): 1 to 20 s each on one shared H100.", "r²SCAN+rVV10 relaxations of a coverage's candidates in our DFT code, with other functionals' single points, 2 runs (72 atoms): 8,196 to 18,012 s each on 32 vCPUs (Intel Xeon).", "a look for atoms to remove, on the learned potential PET-MAD-S (1.6): 52 s on 32 vCPUs (AMD EPYC 9755)."]}